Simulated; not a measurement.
{"formula": "SrAg2ScF8", "space_group": "P-1", "property": "electric field gradients and quadrupole couplings", "method": {"name": "r²SCAN", "program": "dft", "known_error": "In our tests on 74 crystals, none a known magnet or with a U, 83 quadrupole couplings lay typically 10% from the measured ones, but small ones can be far off, and in four salts with nearly degenerate d orbitals Fe's Mössbauer splittings were mostly 1.6 to 3 times too large."}, "notes": ["The gradients are for atoms at rest. Vzz is the tensor's principal value of largest size. A coupling is the size of eQVzz/h, for the isotope's tabulated quadrupole moment Q (Stone, IAEA, INDC(NDS)-0833, 2021). A site's number counts its element's sites in the structure's order.", "The gradients are those of the magnetic state, whose order, uneven filling of the orbitals or slight distortion can give a site a gradient or an asymmetry that the structure's symmetry forbids. Where it makes a site's atoms differ, the largest is given. An NQR line leaves out the hyperfine field of that order, which would split it.", "The remaining notes are on the crystal's structure and ground state.", "r²SCAN can choose the wrong magnetic order, or give one to a crystal that really has none."], "caution": "Some of these results are doubtful; see the notes after them.", "structure": {"cell": {"a": 4.282, "b": 5.443, "c": 7.325, "alpha": 91.36, "beta": 89.89, "gamma": 95.05}, "sites": [["Ag", "2i", 0.4892, 0.4977, 0.744], ["Sr", "1a", 0, 0, 0], ["Sc", "1b", 0, 0, 0.5], ["F", "2i", 0.0722, 0.7738, 0.2818], ["F", "2i", 0.0707, 0.7727, 0.7096], ["F", "2i", 0.4171, 0.2258, 0.5052], ["F", "2i", 0.4967, 0.2609, 0.0057]], "relaxed_in": "r²SCAN", "starting_structure": "a calculated one from the Alexandria database"}, "values": {"sites": {"Ag": {"Vzz_1e21_V_per_m2": -10.7, "asymmetry": 0.64}, "Sr": {"Vzz_1e21_V_per_m2": 4.52, "asymmetry": 0.92, "isotope": "87Sr", "quadrupole_coupling_size_MHz": 33.3, "highest_NQR_line_MHz": 5.15}, "Sc": {"Vzz_1e21_V_per_m2": 5.67, "asymmetry": 0.24, "Vzz_axis": "at 67° to its shortest bond (to F)", "isotope": "45Sc", "quadrupole_coupling_size_MHz": 30.1, "highest_NQR_line_MHz": 6.42}, "F1": {"Vzz_1e21_V_per_m2": 2.44, "asymmetry": 0.7}, "F2": {"Vzz_1e21_V_per_m2": 2.64, "asymmetry": 0.79}, "F3": {"Vzz_1e21_V_per_m2": -4.68, "asymmetry": 0.6}, "F4": {"Vzz_1e21_V_per_m2": 8.86, "asymmetry": 0.07}}}, "ground_state": {"method": "r²SCAN", "program": "dft", "energy_above_hull_meV_per_atom": 63, "magnetic_order": "antiferromagnetic", "kind_of_order_is_decided_in_this_method": false}, "notes_on_the_results": {"notes": ["Where the asymmetry is near 1, Vzz's sign and axis say little.", "The remaining notes are on the crystal's structure and ground state.", "The magnetic order is undecided, since the lowest states are too close to rank with confidence.", "The gap depends on the order: in r²SCAN and on the same k-points, another state, with a net moment of 1.0 μB per formula unit, has a gap that is 0.11 eV narrower.", "Without a U, the gap in r²SCAN of a compound with moments on an open d shell can be several times too narrow."]}, "run_times": {"this_property": ["r²SCAN single point with electric field gradients (24 atoms, 120 k-points, spin-polarised): 28 s on 16 vCPUs (AMD EPYC)."]}}